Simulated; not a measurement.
{"formula": "La3MgAlS7", "space_group": "P6_3", "property": "refractive index and optical absorption", "method": {"name": "r²SCAN by independent particles, moved to HSE06's gap, without excitons, local fields, phonons or spin–orbit coupling", "program": "dft", "known_error": "In our tests on 54 crystals with direct gaps over 1.2 eV, it missed the refractive index measured below the gap by 3% on average, while Abbe numbers were about a quarter too high, and absorption near the edge was often only half the measured."}, "notes": ["r²SCAN misplaces the f levels of La, so the transitions from or to them are unreliable.", "The onsets share the error of HSE06's gap. In our tests on 150 semiconductors to which it gave 1 to 4 eV, HSE06 missed the measured gap by 0.3 eV on average, and was up to about 1 eV too narrow in ionic ones.", "Coordinates of k are in the reciprocal axes of the conventional cell.", "The remaining notes are on the crystal's structure and ground state.", "The gap in r²SCAN is typically 20 to 30% too narrow, by our tests."], "values": {"refractive_index_at_long_wavelengths": 2.41, "electronic_permittivity": 5.81, "refractive_index_at_589_nm": 2.53, "refractive_index_at_589_nm_by_polarisation": {"across c": 2.54, "along c": 2.5}, "birefringence_at_long_wavelengths": 0.038, "birefringence_at_589_nm": 0.042, "abbe_number": 16, "onset_of_direct_absorption_at_1_per_μm_eV": 3.71, "onset_above_band_gap_eV": 0.35, "onset_of_direct_absorption_at_10_per_μm_eV": 4.07, "direct_absorption_at_589_nm_per_μm": 0, "efficiency_of_an_ideal_solar_cell_0.5_μm_thick_by_direct_absorption_percent": 0.4}, "structure": {"cell": {"a": 10.253, "c": 6.111}, "sites": [["La", "6c", 0.139, 0.3759, 0], ["Mg", "2a", 0, 0, 0.2898], ["Al", "2b", "1/3", "2/3", 0.4203], ["S", "2b", "1/3", "2/3", 0.7837], ["S", "6c", 0.0882, 0.234, 0.5463], ["S", "6c", 0.1032, 0.5836, 0.2743]], "relaxed_in": "r²SCAN", "starting_structure": "a calculated one from the Materials Project"}, "ground_state": {"method": "r²SCAN", "program": "dft", "energy_above_hull_meV_per_atom": 0, "magnetic_order": "none"}, "notes_on_the_results": {"notes": ["Every transition is moved up by 0.61 eV, which makes the least direct gap 3.63 eV, as in HSE06. The band gap in HSE06 is 3.36 eV, and without phonons nothing is absorbed between the two.", "The transition across r²SCAN's least direct gap, at a point near k = (0.25, 0.25, 0), is weak: its Kane energy 2|p|²/m is 0.02 eV, as a mean over polarisations (0.01 across c and 0.04 along c). The first transition at that point whose mean Kane energy is 1 eV or more lies 0.72 eV higher.", "Some polarisation reaches 1 per μm at 3.70 eV, and at 3.85 eV all of them do, a spread of 0.16 eV. By axis, it is first reached at 3.70 eV across c and 3.85 eV along c.", "Up to 11 eV, the mean ε₂, smoothed, has a peak of 9.8 at 6.6 eV."]}, "run_times": {"this_property": ["HSE06 single point with band energies (24 atoms, 36 k-points, bands at 1 k-point): 2.7 min on 32 vCPUs (AMD EPYC).", "r²SCAN single point with independent-particle optics, 2 runs (24 atoms, 45 k-points): 57 s (1 k-point for the optics, 119 empty bands) and 23 min (175 empty bands) on 4 vCPUs (AMD EPYC).", "Together these used 3.0 vCPU-hours."]}}